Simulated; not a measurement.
{"formula": "Nb2InC", "space_group": "P6_3/mmc", "property": "surface energy and work function", "of": {"face": "(1 0 -1 1)", "termination": "half a plane of C, with In at 0.22 Å beneath it as cut"}, "method": {"name": "r²SCAN on a slab", "program": "dft", "known_error": "In our r²SCAN tests, work functions were 0.2 eV too low on average and up to 0.7 (37 faces of 16 crystals), and five elements' mean surface energies within 21% of measurement; compounds' are untested."}, "notes": ["The surface stress is rough: in our test on one face of a metal, it went from 0.8 to 1.9 N/m with the mesh and the thickness.", "The cut leaves half of one plane on each side, and a face that ends in a whole plane can have very different values.", "The cut breaks 23.5 Nb–Nb (3.01 to 3.18 Å), 10.7 Nb–C (2.19 Å), 8.6 In–In (3.18 Å) and 8.6 Nb–In (3.04 Å) bonds per nm², for the two new faces together.", "The slab is bare and stoichiometric. A learned potential (PET-OMat) chose its cut and starting positions, from which r²SCAN relaxed it. A reconstruction may have been missed, and no other thickness was tried."], "values": {"surface_energy_J_per_m2": 2.0, "work_function_eV": 4.2, "tensile_surface_stress_averaged_over_directions_N_per_m": 1.1, "outer_atoms_move_out_from_slab_middle_A": {"C": -0.27}}, "structure": {"cell": {"a": 3.179, "c": 14.454}, "sites": [["Nb", "4f", "1/3", "2/3", 0.5826], ["In", "2c", "1/3", "2/3", 0.25], ["C", "2a", 0, 0, 0]], "relaxed_in": "r²SCAN", "starting_structure": "a calculated one from the Materials Project", "slab": {"atoms": 64, "thickness_A": 10.8, "surface_cell": {"a": 6.36, "b": 14.8, "gamma": 83.8}}}, "ground_state": {"method": "r²SCAN", "program": "dft", "energy_above_hull_meV_per_atom": 0, "magnetic_order": "none"}, "notes_on_the_results": {"notes": ["Another cut of this face gives 1.98 J/m², as the mean of its two sides."]}, "run_times": {"this_property": ["The learned potential PET-OMat, first guess at the structure, which DFT may not use (8 atoms): 9 s on 4 vCPUs (AMD EPYC).", "The learned potential PET-OMat, screening and relaxations of candidate slabs, 3 runs (at most 112 atoms): from 56 s (1 face) to 4.2 min (13 faces) on 16 vCPUs (AMD EPYC), summing to 6.2 min.", "r²SCAN relaxation in a fixed cell (8 atoms, 144 k-points, cell with vacuum, 5 steps): 8 s on 4 vCPUs (AMD EPYC 9R45).", "r²SCAN relaxation in a fixed cell, 2 runs (32 atoms, 36 k-points, cell with vacuum, 6 steps): 28 to 69 s each on 16 vCPUs (AMD EPYC).", "r²SCAN single point, 6 runs: from 10 s (8 atoms, 289 k-points, cell with vacuum) to 5.8 min (32 atoms, 68 k-points, cell with vacuum) on 4 vCPUs, summing to 11 min.", "r²SCAN relaxation in a fixed cell (64 atoms, 18 k-points, cell with vacuum, 7 steps): 2.4 min on 16 vCPUs (Intel Xeon).", "r²SCAN single point, 2 runs: 60 s (16 atoms, 864 k-points) and 2.5 min (64 atoms, 36 k-points, cell with vacuum) on 16 vCPUs (Intel Xeon).", "Together these used 4.4 vCPU-hours.", "These runs were for 4 cuts of its faces together."]}}